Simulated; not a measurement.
{"formula": "Ba4In6O13", "space_group": "Iba2", "property": "spontaneous polarisation and its reversal", "method": {"name": "r²SCAN, by the Berry phase along a path from a relaxed non-polar structure, at 0 K", "program": "The DFT code, with our own scripts for that structure, the path, the branch and the barrier", "known_error": "In our tests on 22 ferroelectric phases, the polarisation at 0 K was typically 28% from the one measured at finite temperature and usually too high, by half or more in all five with barriers under 5 meV per atom. At worst it was 6.6 times the measured one in SrBi₂Ta₂O₉ and 3.5 times in Sn₂P₂S₆, or 1.9 and 2.3 times other published values, which we took up only after seeing those misses. No measurement tests the barrier or the field."}, "notes": ["The polarisation by this route is the change from the reference, a non-polar structure halfway to the reversed crystal, on the one branch that the Berry phase follows over 8 points of a path from there to the crystal, which are interpolated and not relaxed. It is the charge that this route carries, and one that moves other atoms, or turns whole molecules, can give another size or the opposite sign.", "The reference was relaxed with its symmetry held, and is given with its own axes, origin and order of sites.", "The shifts of the crystal's sites run from the reference to the crystal, and are measured from the mean of the O atoms.", "The ideal field comes from the path's steepest slope of the energy against the polarisation, with the whole crystal turning over at once. Real crystals switch at far lower fields, by moving the walls between domains, if they don't break down first.", "The remaining notes are on the crystal's structure and ground state.", "The gap of an oxide of Zn, Cd, In or tetravalent Sn in r²SCAN is often half the real one."], "caution": "Some of these results are doubtful; see the notes after them.", "values": {"spontaneous_polarisation_μC_per_cm2": null, "switching_barrier_upper_bound_meV_per_atom": 36.5, "polar_well_depth_upper_bound_meV_per_atom": -23.9, "ideal_switching_field_upper_bound_MV_per_cm": 64.2, "polarisation_by_this_route_μC_per_cm2": 21.7, "its_components_along_the_axes_μC_per_cm2": {"c": 21.7}, "quanta_between_branches_μC_per_cm2": {"c": 12.8}, "shifts_along_the_polarisation_Å": {"Ba1": 0.12, "Ba2": 0.1, "In1": 0.33, "In2": 0.1, "In3": 0.23, "O1": 0.74, "O2": 0.11, "O3": -0.88, "O4": -0.07, "O5": 0.13, "O6": 0.22, "O7": 0.12}, "reference_band_gap_eV": 1.05, "reference_energy_above_the_crystal_meV_per_atom": 17.1, "reference_structure": {"space_group": "C2/c", "cell": {"a": 13.187, "b": 20.972, "c": 5.898, "beta": 115.85}, "sites": [["Ba", "4e", 0, 0.6492, 0.25], ["Ba", "4e", 0, 0.8315, 0.25], ["Ba", "8f", 0.2447, 0.1616, 0.4836], ["In", "4c", 0.25, 0.25, 0], ["In", "4e", 0, 0.0499, 0.25], ["In", "4e", 0, 0.2581, 0.25], ["In", "4e", 0, 0.4644, 0.25], ["In", "8f", 0.228, 0.0454, 0.8997], ["O", "4e", 0, 0.146, 0.25], ["O", "4e", 0, 0.3665, 0.25], ["O", "4e", 0, 0.9533, 0.25], ["O", "8f", 0.1019, 0.4712, 0.0295], ["O", "8f", 0.1233, 0.2563, 0.6277], ["O", "8f", 0.1281, 0.2566, 0.1331], ["O", "8f", 0.1813, 0.04, 0.5053], ["O", "8f", 0.237, 0.1385, 0.0036]]}}, "structure": {"cell": {"a": 11.88, "b": 21.011, "c": 5.821}, "sites": [["Ba", "8c", 0.1234, 0.3362, 0], ["Ba", "8c", 0.1312, 0.1559, 0.0068], ["In", "8c", 0.1061, 0.4524, 0.5024], ["In", "8c", 0.124, 0.2472, 0.5013], ["In", "8c", 0.1284, 0.0368, 0.5632], ["O", "4a", 0, 0, 0.2892], ["O", "8c", 0.0033, 0.2405, 0.7578], ["O", "8c", 0.0774, 0.4545, 0.8698], ["O", "8c", 0.1171, 0.3547, 0.4814], ["O", "8c", 0.1321, 0.1319, 0.498], ["O", "8c", 0.2195, 0.0351, 0.8966], ["O", "8c", 0.2494, 0.2472, 0.2501]], "relaxed_in": "r²SCAN", "starting_structure": "a calculated one from the Materials Project"}, "ground_state": {"method": "r²SCAN", "program": "dft", "energy_above_hull_meV_per_atom": 32, "magnetic_order": "none"}, "notes_on_the_results": {"notes": ["The polarisation is given as this route's and not as the crystal's, since a second route gives another, and might be the easier if its path were relaxed.", "The path has a hump, 48% of the way from the crystal to the reference. It may be far smaller or absent on a better path, and another route could be easier. Without the hump, the barrier would be the reference's own height.", "The path has a gap at every point that was calculated.", "Another reference, in space group C2/c, lies 23.9 meV per atom below the crystal, so the crystal is at best metastable, and its polar well's depth is negative by at least that much. Its unrelaxed path's barrier is 48.1 meV per atom. By that route the polarisation would be 8.8 μC/cm² along +c, since other atoms end in other places, and so more or less charge is carried across the crystal.", "Of three possible references that were found, DFT was given only the two that a learned potential, PET-OMat, chose after relaxing each itself. No value here is the potential's."]}, "run_times": {"this_property": ["The learned potential PET-OMat, screening of polarisation-switching paths (46 atoms, 3 paths): 23 s on 4 vCPUs (AMD EPYC).", "r²SCAN relaxation, 2 runs (46 atoms, 45 k-points): 6.3 min (13 steps) and 7.0 min (11 steps) on 16 vCPUs (Intel Xeon).", "r²SCAN single point, 2 runs (46 atoms, 63 k-points): 36 to 49 s each on 16 vCPUs (Intel Xeon).", "r²SCAN single point with band energies, 4 runs (46 atoms, 16 k-points): from 28 s (bands at 10 k-points) to 81 s (bands at 55 k-points) on 16 vCPUs, summing to 3.7 min.", "r²SCAN single point with Berry-phase polarisation, 15 runs (46 atoms, 108 k-points): 4.1 to 14 min each on 16 vCPUs, summing to 2.2 h.", "Together these used 41 vCPU-hours."]}}